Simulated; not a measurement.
{"formula": "LaPt2Si", "space_group": "Cmcm", "property": "optical response and colour of a metal", "method": {"name": "r²SCAN", "program": "dft", "known_error": "In our tests on 21 metals, its reflectance near 633 nm missed the measured one by 4 percentage points in the median, but by 19 to 28 in copper, TiN and AuAl₂, and in an earlier test by 38 in VN."}, "notes": ["The spectrum is that of independent particles, without local fields or spin–orbit coupling. The free electrons' damping isn't calculated, but taken as 0.1 eV. The transitions between bands are smeared by 0.1 eV, and their lifetimes, which would smooth peaks and dips, are left out.", "A reflectance is a flat surface's at normal incidence, and the colour is that of its mirror reflection in daylight. They and ε are means over polarisations. The film is free-standing and has that mean ε, and the sunlight is AM1.5G. The sphere is far smaller than the wavelength, and a value for a range is a mean over photon energy. The dip is the lowest clear local minimum from 390 to 750 nm, and its place is only rough.", "r²SCAN misplaces the f levels of La, so the transitions from or to them are unreliable.", "The lowest plasmon is taken as the first energy at which ε₁ rises through zero with an ε₂ under 2, or under 5 if that zero is sharp. The strongest peak of energy loss can lie far higher. Over 8 eV ε₁ often grazes zero, so the plasmon can be many eV wide, and another zero could have counted. Its energy hasn't been tested against measurement."], "values": {"unscreened_plasma_energy_of_free_electrons_eV": 4.43, "least_unscreened_plasma_energy_over_polarisations_eV": 4.3, "polarisation_of_plasmon_and_onset": "none, as they are those of the mean ε", "lowest_plasmon_eV": 13.49, "interband_onset_eV": null, "reflectance_percent": {"450 nm": 39, "550 nm": 39, "633 nm": 46, "650 nm": 45}, "permittivity_at_633_nm": {"ε1": -0.08, "ε2": 14}, "dip_in_reflectance": {"wavelength_nm": 510, "reflectance_percent": 36}, "interband_ε2": {"0.5 eV": 59, "0.75 eV": 35, "1 eV": 22, "1.25 eV": 17, "1.5 eV": 12, "2 eV": 13, "3 eV": 10, "5 eV": 8.3}, "plasmonic_quality_−ε1/ε2_at_633_nm": 0.01, "colour_CIELAB": {"L*": 70, "a*": 6, "b*": 3, "C*": 7}, "sunlight_absorbed_by_an_opaque_piece_percent": 46, "daylight_through_a_10_nm_film_percent": 40, "width_of_hyperbolic_range_eV": 0.0, "absorption_of_a_small_sphere_in_water_um2_per_um3": {"400 to 700 nm": 18, "700 to 1350 nm": 8.8}, "mean_interband_ε2_from_800_to_2500_nm": 26}, "structure": {"cell": {"a": 4.158, "b": 18.341, "c": 4.195}, "sites": [["La", "4c", 0, 0.1016, 0.25], ["Pt", "4c", 0, 0.4502, 0.25], ["Pt", "4c", 0, 0.7518, 0.25], ["Si", "4c", 0, 0.3201, 0.25]], "relaxed_in": "r²SCAN", "starting_structure": "a calculated one from the Open Quantum Materials Database"}, "ground_state": {"method": "r²SCAN", "program": "dft", "energy_above_hull_meV_per_atom": 0, "magnetic_order": "none"}, "notes_on_the_results": {"notes": ["The free electrons' plasma energy is 4.43 eV (4.4 along a, 4.3 along b and 4.6 along c). The mean ε₁ first rises through zero at 1.82 eV, but with an ε₂ of 13 that is too damped to count as a plasmon. The lowest zero that is sharp, or has little loss, is the plasmon at 13.49 eV.", "Up to 8 eV, the mean ε₂ of the transitions between bands has a local peak of 12 at 3.8 eV. It is already over 1 at 0.3 eV, the lowest energy that is looked at, so no onset is given. A clear window, in which it stays under 1 just above the plasmon, is looked for only where the plasmon lies under 5 eV.", "At 633 nm, by axis, ε is 0.28 + 7.1i along a, −2.0 + 19i along b and 1.4 + 14i along c. Depending on the polarisation, it reflects 36% along a, 55% along b and 47% along c, a contrast of 19 points.", "The absorption of a small sphere of it in water has no strong, clear peak between 0.5 and 5 eV, but rises to 52 μm² per μm³ by 5 eV. The sphere's plasmon needs ε₁ near −3.5 and a small ε₂.", "From 6.87 eV to 7.96 eV, ε₁ is negative for one polarisation and positive for another, and that is the widest of several such stretches. But to count as hyperbolic it has to be larger in size than ε₂ in both, and no such range is 0.05 eV wide. Within that stretch it comes nearest at 7.72 eV, where ε is −0.61 + 4.9i along a, −0.87 + 4.5i along b and 0.63 + 5.2i along c."]}, "run_times": {"this_property": ["r²SCAN single point with independent-particle optics (8 atoms, 432 k-points, 145 bands, k·p interpolation between the k-points): 2.0 min on 4 vCPUs (AMD EPYC)."]}}